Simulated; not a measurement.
{"reaction": "[Ba(H₂O)₉]²⁺ + C₁₀H₁₂N₂O₈⁴⁻ ⇌ [Ba(C₁₀H₁₂N₂O₈)(H₂O)₂]²⁻ + 7 H₂O", "what": "Binding of C₁₀H₁₂N₂O₈⁴⁻, to give Ba(II) with 1 × ethylenediaminetetraacetate, at a net charge of −2", "ligand": {"name": "ethylenediaminetetraacetate", "as_a_neutral_molecule": "C₁₀H₁₆N₂O₈", "SMILES_without_its_movable_protons,_and_with_its_donors_numbered": "[O-:3]C(=[O:7])C[N:1](CC([O-:4])=[O:8])CC[N:2](CC([O-:5])=[O:9])CC([O-:6])=[O:10]"}, "about": "An equilibrium in water at 25 °C and infinite dilution, of the sort that decides what wet etches, cleans and polishes dissolve and keep in solution. A complex here has one central atom, and is given in its lowest form found, with whatever number of bound waters that has. Ions and ligands are crossed to fill series, so many of these species would really precipitate, polymerise or react further, or form too slowly to be seen, and none of that is considered.", "series": ["Binding of C₁₀H₁₂N₂O₈⁴⁻, to give M(II) with 1 × ethylenediaminetetraacetate, at a net charge of −2", "Binding of L, with a charge of −4, to give Ba(II) with 1 × L, at a net charge of −2", "Binding of C₁₀H₁₂N₂O₈⁴⁻, to give Ba(II) with n × ethylenediaminetetraacetate, at a net charge of +2 − 4n"], "method": {"solvent": "There are two models of the water, both inside a continuum. The fuller one gives each solute 12 explicit outer waters, beyond any that are bound to its centre. The other has no outer waters. The continuum has no hydrogen bonds, and hydrates small or highly charged ions too weakly, so without outer waters a reaction that neutralises charge is often too favourable by many powers of ten.", "structures": "The learned potential OrbMol-v2, with a cheap continuum and corrections from DFT, searched the number of bound waters, the donors, the protons' places, the shape and the conformation. The lowest forms were then relaxed in B3LYP-D4 by PySCF, in C-PCM water with SMD's radii, with def2-SVP on H to F, def2-TZVP on heavier atoms (less the main groups' f functions), and diffuse functions on N, chalcogens and halogens. They were ranked by their free energy in ωB97M-V, the main method, less 8 kJ/mol for each bound water, which is our estimate of its gain from outer waters. The lowest was given outer waters, as were any close second and any likely form with one or two more bound waters, which may last only among outer ones. The lowest of those was then taken, by that method and the potential's vibrations, or by DFT's own where those were in doubt. It's used in every method. The model with no outer waters uses the form from which that cluster was begun, which needn't be its own lowest. Except under its clusters, a species is described below as it is with no outer waters.", "outer_waters": "The learned potential searched about 250 arrangements of the outer waters on that form, and B3LYP-D4 relaxed the whole of the likeliest cluster in which the solute keeps its protons and ligands. Its vibrations are from one-sided differences of DFT's forces, less the potential's estimate of their anharmonic error. A solute X has the chemical potential of X(H₂O)₁₂, less that of (H₂O)₁₂ at a twelfth of the liquid's concentration. One minimum so stands for the liquid's many arrangements. Bound waters may come off as it relaxes, which leaves more than 12 outer ones, and those further ones are subtracted at water's own chemical potential. The solute's conformation isn't searched again among the waters, so it may keep an inner hydrogen bond that they would really open. A free ligand, or an ion with only water's ligands, usually has the mean of two or three independent searches. Any CCSD(T) value with outer waters is ωB97M-V's, plus what CCSD(T) changes in the reaction without them, in which each proton is for this counted as H₃O⁺ less H₂O. There is none if a species has another form among the waters.", "free_energies": "All methods share the terms for nuclear motion: a rigid rotor with B3LYP-D4's unscaled harmonic vibrations, from differences of its forces, with Grimme's free-rotor entropy for modes under about 100 cm⁻¹. Small imaginary wavenumbers, which waters' nearly free turns often give, count as real. The terms include the spin's multiplicity and the symmetry number, which for a complex and its clusters is that of its donors on the nearest ideal polyhedron, halved if it's chiral and its ligand isn't. A linear complex has the whole molecule's, if that is larger. Other forms, conformers and orbital degeneracy aren't counted. Solutes are at 1 mol/L, and water is the pure liquid.", "energies": "Final energies are single points by PySCF, in the def2-TZVPD basis with density fitting, in SMD's continuum of water at 25 °C, with SMD18's radii for Br and I and at least 2 Å for each metal. Elements past Kr have def2's scalar-relativistic core potentials, and there is no other relativity, no spin–orbit coupling and no counterpoise correction. The second continuum is C-PCM, with 1.2 times the van der Waals radii (1.32 Å for H, and at least 2.4 Å for metals) and no surface tensions. The values in a vacuum are on the same structures. There most ions with two or more negative charges don't bind their last electrons, which only the basis holds in. Ba's radius in SMD is set to 2.68 Å, from Mantina and colleagues (doi:10.1021/jp8111556), in place of PySCF's default of 2.49 Å.", "water": "With outer waters, a water molecule's chemical potential is the step from (H₂O)₁₂ to (H₂O)₁₃, by the means of about 16 searches of each. Without them, it's that of one molecule in the continuum, at 55.34 mol/L.", "properties": "Charges, spins and Wiberg's bond orders are of ωB97M-V's orbitals in SMD, in intrinsic atomic orbitals that are built on the free atoms' Hartree–Fock orbitals. The frontier levels are that calculation's too, where the lowest empty one is often a diffuse state, and the dipole is about the centre of mass.", "tests": "Of 464 species that were searched again with twice the starts, 13 came out over 14 kJ/mol lower with outer waters, which is 2.5 powers of ten in a constant, and 13 as much higher. The largest fall was 25 kJ/mol. Of 925 searches of outer waters on ions that had several, 1 ended over 25 kJ/mol above their middle one, or the lower of two. Such a stray is left out, but wouldn't be noticed in a complex with a ligand, which nearly always has only one. In 189 reactions with no outer waters, ωB97M-V/def2-QZVPPD was 2.9 kJ/mol from the main method on average (4.2% of their free energies' mean size). In 189 reactions with no outer waters, ωB97M-V by Psi4 was 0.9 kJ/mol from the main method on average (1.3% of their free energies' mean size).", "runs": "The runs below include those on rival forms, whose warnings needn't apply to the forms that are used."}, "results": [{"model": "with 12 outer waters", "equation": "[Ba(H₂O)₉]²⁺ + C₁₀H₁₂N₂O₈⁴⁻ ⇌ [Ba(C₁₀H₁₂N₂O₈)(H₂O)₂]²⁻ + 7 H₂O", "known_error": "Against 553 binding constants that were measured, or follow from measured constants, ωB97M-V's values with 12 outer waters were 2.5 powers of ten off on average (50% of their mean size), with a mean error of +1.8. The other methods' average misses were: PBE0-D3(BJ) 3.3, r²SCAN-D4 2.9, CCSD(T) 2.5 (on 131). Between like-charged cases that differ only in the ion or the ligand, the 2741 changes were off by 67% of their measured mean size, and 92% of the 1754 of a power of ten or more had the right sign. Within one oxidation state, the 2708 changes were off by 67% of their measured mean size, and 92% of the 1736 of a power of ten or more had the right sign. The check of ωB97M-V, whose marks were 2 powers of ten, 50% and 85%, was missed. For the 80 with a ligand that we class, like this one, as binding by three or more donors, the mean error was +6.2, with a standard deviation of 4.0. For the 20 with this case's charges, the mean error was +9.3, with a standard deviation of 4.6. For the 10 with this ion, the mean error was +0.8, with a standard deviation of 3.5. For the 21 with this ligand, the mean error was +11.7, with a standard deviation of 2.4.", "scatter": "Independent searches of one solute's outer waters scatter by about 6 kJ/mol, which here is a standard deviation of about 1.4 in the value.", "log₁₀ K of binding": {"ωB97M-V": 17.2, "PBE0-D3(BJ)": 20.8, "r²SCAN-D4": 18.8}, "agreement": "The 3 methods agree in sign, and span 3.6, or 21% of ωB97M-V's value. They share the structures and the model of the water, whose errors aren't in that spread."}, {"model": "with no outer waters", "equation": "[Ba(H₂O)₉]²⁺ + C₁₀H₁₂N₂O₈⁴⁻ ⇌ [Ba(C₁₀H₁₂N₂O₈)(H₂O)₂]²⁻ + 7 H₂O", "known_error": "Against 553 binding constants that were measured, or follow from measured constants, ωB97M-V's values with no outer waters were 9.3 powers of ten off on average (185% of their mean size), with a mean error of +9.3. The other methods' average misses were: PBE0-D3(BJ) 10.0, r²SCAN-D4 10.1, LC-ωPBE-D3(BJ) 10.4, CCSD(T) 9.1 (on 188). Between like-charged cases that differ only in the ion or the ligand, the 2741 changes were off by 121% of their measured mean size, and 93% of the 1754 of a power of ten or more had the right sign. Within one oxidation state, the 2708 changes were off by 120% of their measured mean size, and 93% of the 1736 of a power of ten or more had the right sign. The check of ωB97M-V, whose marks were 2 powers of ten, 50% and 85%, was missed. For the 80 with a ligand that we class, like this one, as binding by three or more donors, the mean error was +16.8, with a standard deviation of 9.9. For the 20 with this case's charges, the mean error was +22.1, with a standard deviation of 4.2. For the 10 with this ion, the mean error was +4.3, with a standard deviation of 5.2. For the 21 with this ligand, the mean error was +27.0, with a standard deviation of 9.8.", "log₁₀ K of binding": {"ωB97M-V": 25.5, "PBE0-D3(BJ)": 26.0, "r²SCAN-D4": 24.0, "LC-ωPBE-D3(BJ)": 27.7}, "agreement": "The 4 methods agree in sign, and span 3.7, or 15% of ωB97M-V's value. They share the structures and the model of the water, whose errors aren't in that spread.", "in_another_continuum": {"ωB97M-V in C-PCM": 32.1}}], "free_energy's_parts_kJ_per_mol": {"ωB97M-V energy in a vacuum": -2211.0, "ωB97M-V SMD solvation": 2155.0, "B3LYP-D4 nuclear motion, with spin and symmetry": -89.5, "total with no outer waters": -145.4, "ωB97M-V change to the model with outer waters": 47.1, "total with 12 outer waters": -98.3}, "species": [{"species": "[Ba(H₂O)₉]²⁺", "spin": "singlet", "coordination_number": 9, "shape": "tricapped trigonal prismatic", "bonds_to_the_centre": [{"donor": "H₂O", "B3LYP-D4_lengths_Å": [2.837, 2.84, 2.84, 2.843, 2.843, 2.843, 2.853, 2.855, 2.857], "ωB97M-V_bond_orders": [0.04, 0.04, 0.04, 0.04, 0.04, 0.04, 0.04, 0.04, 0.04]}], "ωB97M-V_charges_e": {"Ba": 1.83, "H₂O, on average": 0.02}, "most_positive_proton": {"on": "O", "ωB97M-V_charge_e": 0.421, "B3LYP-D4_bond_length_Å": 0.969}, "ωB97M-V_levels_eV": {"highest filled": -11.929, "lowest empty": 0.195}, "ωB97M-V_dipole_D": 3.7, "ωB97M-V_SMD_solvation_energy_kJ_per_mol": -777.5, "B3LYP-D4_zero_point_energy_kJ_per_mol": 541.3, "B3LYP-D4_symmetric_stretch_of_the_bonds_to_the_centre_cm⁻¹": 205, "symmetry_number": 6, "searched": {"relaxations by the learned potential": 132, "constitutions ranked by DFT": 6, "forms that DFT began to relax": 6}, "other_forms": [{"form": "[Ba(H₂O)₈]²⁺", "spin": "singlet", "shape": "square antiprismatic", "donors": {"H₂O": 8}, "free_energy_above_it_with_no_outer_waters_kJ_per_mol": {"ωB97M-V": -0.6, "PBE0-D3(BJ)": -3.5, "r²SCAN-D4": 1.4, "LC-ωPBE-D3(BJ)": -4.7}}, {"form": "[Ba(H₂O)₇]²⁺", "spin": "singlet", "shape": "capped trigonal prismatic", "donors": {"H₂O": 7}, "free_energy_above_it_with_no_outer_waters_kJ_per_mol": {"ωB97M-V": 2.5, "PBE0-D3(BJ)": -2.9, "r²SCAN-D4": 5.3, "LC-ωPBE-D3(BJ)": -4.9}}], "forms_compared_with_outer_waters": {"about": "Each is from its own search, and as DFT left it. Their free energies are by ωB97M-V and the learned potential's vibrations, and are unsure by about 10 kJ/mol. ", "forms": [{"form": "[Ba(H₂O)₉]²⁺", "spin": "singlet", "shape": "capped square antiprismatic", "donors": {"H₂O": 9}, "free_energy_kJ_per_mol": 0}, {"form": "[Ba(H₂O)₈]²⁺", "spin": "singlet", "shape": "square antiprismatic", "donors": {"H₂O": 8}, "free_energy_kJ_per_mol": 4}]}, "its_clusters_with_outer_waters": [{"hydrogen_bonds_given_to_the_outer_waters": 17, "hydrogen_bonds_taken_from_them": 6, "ωB97M-V_charge_on_them_e": 0.55, "B3LYP-D4_bonds_to_the_centre_Å": {"H₂O": [2.805, 2.842, 2.847, 2.872, 2.889, 2.909, 2.936, 2.967, 2.967]}, "ωB97M-V_chemical_potential_less_that_with_no_outer_waters_kJ_per_mol": 20.3}, {"hydrogen_bonds_given_to_the_outer_waters": 15, "hydrogen_bonds_taken_from_them": 7, "ωB97M-V_charge_on_them_e": 0.37, "B3LYP-D4_bonds_to_the_centre_Å": {"H₂O": [2.824, 2.869, 2.894, 2.898, 2.91, 2.918, 2.924, 2.926, 2.927]}, "ωB97M-V_chemical_potential_less_that_with_no_outer_waters_kJ_per_mol": 21.2}]}, {"species": "C₁₀H₁₂N₂O₈⁴⁻", "spin": "singlet", "ωB97M-V_most_negative_donor's_charge_e": -0.8, "ωB97M-V_levels_eV": {"highest filled": -7.867, "lowest empty": 1.064}, "ωB97M-V_dipole_D": 9.21, "ωB97M-V_SMD_solvation_energy_kJ_per_mol": -2376.1, "B3LYP-D4_zero_point_energy_kJ_per_mol": 605.6, "symmetry_number": 1, "searched": {"relaxations by the learned potential": 352, "constitutions ranked by DFT": 1, "forms that DFT began to relax": 5}, "its_clusters_with_outer_waters": [{"hydrogen_bonds_given_to_the_outer_waters": 0, "hydrogen_bonds_taken_from_them": 13, "ωB97M-V_charge_on_them_e": -1.1, "ωB97M-V_chemical_potential_less_that_with_no_outer_waters_kJ_per_mol": -44.9}, {"hydrogen_bonds_given_to_the_outer_waters": 0, "hydrogen_bonds_taken_from_them": 13, "ωB97M-V_charge_on_them_e": -1.1, "ωB97M-V_chemical_potential_less_that_with_no_outer_waters_kJ_per_mol": -43.7}, {"hydrogen_bonds_given_to_the_outer_waters": 0, "hydrogen_bonds_taken_from_them": 13, "ωB97M-V_charge_on_them_e": -1.13, "ωB97M-V_chemical_potential_less_that_with_no_outer_waters_kJ_per_mol": -47.0}]}, {"species": "[Ba(C₁₀H₁₂N₂O₈)(H₂O)₂]²⁻", "spin": "singlet", "coordination_number": 8, "shape": "irregular, and nearest to dodecahedral", "bonds_to_the_centre": [{"donor": "carboxyl O of C₁₀H₁₂N₂O₈", "B3LYP-D4_lengths_Å": [2.682, 2.691, 2.74, 2.8], "ωB97M-V_bond_orders": [0.06, 0.05, 0.05, 0.04]}, {"donor": "amine N of C₁₀H₁₂N₂O₈", "B3LYP-D4_lengths_Å": [2.943, 2.959], "ωB97M-V_bond_orders": ["under 0.03", "under 0.03"]}, {"donor": "H₂O", "B3LYP-D4_lengths_Å": [2.854, 2.945], "ωB97M-V_bond_orders": [0.04, 0.03]}], "ωB97M-V_charges_e": {"Ba": 1.81, "C₁₀H₁₂N₂O₈": -3.79, "H₂O, on average": -0.01}, "most_positive_proton": {"on": "O", "ωB97M-V_charge_e": 0.421, "B3LYP-D4_bond_length_Å": 0.97}, "ωB97M-V_levels_eV": {"highest filled": -8.969, "lowest empty": 0.522}, "ωB97M-V_dipole_D": 7.78, "ωB97M-V_SMD_solvation_energy_kJ_per_mol": -783.0, "B3LYP-D4_zero_point_energy_kJ_per_mol": 737.6, "symmetry_number": 1.0, "searched": {"relaxations by the learned potential": 324, "constitutions ranked by DFT": 32, "forms that DFT began to relax": 9}, "other_forms": [{"form": "[Ba(C₁₀H₁₂N₂O₈)(H₂O)₃]²⁻", "spin": "singlet", "shape": "capped square antiprismatic", "donors": {"carboxyl O of C₁₀H₁₂N₂O₈": 4, "amine N of C₁₀H₁₂N₂O₈": 2, "H₂O": 3}, "free_energy_above_it_with_no_outer_waters_kJ_per_mol": {"ωB97M-V": 2.9, "PBE0-D3(BJ)": 4.4, "r²SCAN-D4": 0.3, "LC-ωPBE-D3(BJ)": 7.5}}, {"form": "[Ba(C₁₀H₁₂N₂O₈)]²⁻", "spin": "singlet", "shape": "pentagonal pyramidal", "donors": {"carboxyl O of C₁₀H₁₂N₂O₈": 4, "amine N of C₁₀H₁₂N₂O₈": 2}, "free_energy_above_it_with_no_outer_waters_kJ_per_mol": {"ωB97M-V": 5.2, "PBE0-D3(BJ)": 0.5, "r²SCAN-D4": 3.4, "LC-ωPBE-D3(BJ)": -2.0}}], "B3LYP-D4_harmonic_wavenumbers_cm⁻¹": "18 19 28 40 41 52 56 58 76 82 92 93 102 115 121 125 138 144 147 155 183 186 190 197 214 222 232 244 291 320 338 351 354 355 417 440 443 466 486 548 567 602 616 634 662 666 710 720 740 743 854 866 928 931 934 937 976 994 998 1002 1015 1038 1088 1138 1148 1152 1203 1244 1276 1279 1282 1321 1334 1340 1349 1354 1358 1395 1413 1415 1418 1421 1424 1442 1445 1450 1450 1463 1471 1555 1576 1580 1580 1587 1604 2966 2978 2993 2994 3004 3005 3078 3080 3082 3085 3108 3123 3525 3767 3824 3846", "B3LYP-D4_atoms_Å": "Ba 0.000 0.000 0.000; O 1.830 1.920 0.454; C 3.086 1.780 0.358; O 3.931 2.649 0.691; C 3.626 0.493 -0.289; N 2.850 -0.732 -0.068; C 3.017 -1.657 -1.190; C 2.297 -1.233 -2.483; O 1.256 -0.518 -2.379; O 2.763 -1.673 -3.564; C 3.205 -1.387 1.202; C 2.701 -0.674 2.451; N 1.236 -0.655 2.608; C 0.714 -1.961 3.025; C 0.463 -2.990 1.911; O 0.073 -2.565 0.782; O 0.594 -4.203 2.212; C 0.835 0.386 3.555; C -0.648 0.786 3.495; O -1.119 1.371 4.499; O -1.289 0.555 2.423; H 4.681 0.355 0.012; H 3.635 0.716 -1.368; H 4.083 -1.845 -1.421; H 2.577 -2.629 -0.911; H 2.817 -2.414 1.175; H 4.307 -1.476 1.293; H 3.059 0.364 2.456; H 3.174 -1.164 3.327; H 1.361 -2.419 3.797; H -0.275 -1.815 3.488; H 1.394 1.307 3.322; H 1.086 0.120 4.600; O -2.211 -0.775 -1.631; O -1.857 2.255 0.380; H -2.758 2.299 0.028; H -2.134 -1.521 -2.246; H -1.944 1.854 1.273; H -3.117 -0.829 -1.291", "its_clusters_with_outer_waters": [{"hydrogen_bonds_given_to_the_outer_waters": 3, "hydrogen_bonds_taken_from_them": 12, "ωB97M-V_charge_on_them_e": -0.63, "B3LYP-D4_bonds_to_the_centre_Å": {"carboxyl O of C₁₀H₁₂N₂O₈": [2.685, 2.704, 2.741, 2.798], "amine N of C₁₀H₁₂N₂O₈": [2.917, 2.974], "H₂O": [2.866, 2.906]}, "ωB97M-V_chemical_potential_less_that_with_no_outer_waters_kJ_per_mol": -40.6}], "the_first_cluster's_B3LYP-D4_atoms_Å": "Ba 0.000 0.000 0.000; O 1.882 1.903 0.220; C 3.089 1.640 0.475; O 3.880 2.444 1.045; C 3.626 0.272 0.035; N 2.806 -0.861 0.482; C 3.063 -2.042 -0.344; C 2.395 -2.054 -1.724; O 1.458 -1.232 -1.968; O 2.787 -2.936 -2.528; C 3.011 -1.151 1.916; C 2.151 -0.332 2.875; N 0.707 -0.604 2.765; C 0.379 -1.990 3.120; C 0.331 -2.981 1.953; O -0.095 -2.569 0.839; O 0.667 -4.176 2.189; C -0.071 0.347 3.557; C -1.560 0.393 3.192; O -2.349 0.877 4.053; O -1.910 0.008 2.044; H 4.674 0.156 0.366; H 3.625 0.296 -1.066; H 4.146 -2.226 -0.484; H 2.665 -2.929 0.170; H 2.820 -2.219 2.082; H 4.070 -0.990 2.193; H 2.305 0.744 2.718; H 2.506 -0.553 3.902; H 1.059 -2.375 3.900; H -0.635 -2.027 3.548; H 0.313 1.365 3.372; H 0.025 0.168 4.645; O -2.209 -0.533 -1.747; O -1.699 2.345 0.246; H -2.174 2.419 -0.618; H -1.897 -1.224 -2.371; H -2.340 1.944 0.857; H -2.854 -0.940 -1.122; O 3.370 -5.409 -1.365; H 2.533 -5.555 -0.864; H 3.241 -4.530 -1.786; O -0.350 4.062 2.056; H -0.894 3.910 2.863; H -0.767 3.507 1.365; O -2.801 2.101 -2.255; H -2.681 1.123 -2.200; H -3.755 2.236 -2.353; O -1.847 0.684 6.750; H -1.969 0.757 5.772; H -0.887 0.713 6.874; O -0.674 -2.274 -3.267; H -0.588 -2.408 -4.222; H 0.189 -1.889 -2.959; O -3.744 -1.268 0.440; H -4.627 -0.869 0.453; H -3.231 -0.778 1.123; O -1.823 3.592 4.374; H -2.050 2.636 4.319; H -2.677 4.050 4.365; O 0.952 -5.790 -0.026; H 0.297 -5.365 -0.621; H 0.885 -5.236 0.792; O 2.335 3.949 2.847; H 1.411 3.924 2.509; H 2.866 3.462 2.179; O 5.862 1.497 2.668; H 5.154 1.808 2.050; H 5.715 0.542 2.735; O -1.008 -4.156 -1.195; H -0.895 -3.602 -1.996; H -0.700 -3.580 -0.453; O 2.864 -4.672 3.750; H 2.054 -4.467 3.223; H 3.443 -3.910 3.601"}], "run_times": ["a search by a learned potential (OrbMol-v2, with a cheap continuum), with single points and forces by B3LYP-D4 in C-PCM water in PySCF (31 atoms): 397 s on 8 vCPUs (Intel Xeon).", "relaxation of the likeliest forms by B3LYP-D4 in C-PCM water, in PySCF (31 atoms): 2,583 s on 8 vCPUs (AMD EPYC).", "a search by a learned potential (OrbMol-v2, with a cheap continuum), with single points by B3LYP-D4 in C-PCM water in PySCF (3 atoms): 18 s on 8 vCPUs (AMD EPYC).", "relaxation of the likeliest forms by B3LYP-D4 in C-PCM water, in PySCF (3 atoms): 17 s on 4 vCPUs (AMD EPYC).", "vibrations by B3LYP-D4 in C-PCM water, in PySCF (3 atoms): 5 s on 4 vCPUs (AMD EPYC).", "def2-TZVPD single points in PySCF, in four functionals in SMD water, and in ωB97M-V also in C-PCM and a vacuum, 5 runs (3 to 31 atoms): 11 to 1,413 s each on 4 vCPUs (AMD EPYC, Intel Xeon).", "vibrations by B3LYP-D4 in C-PCM water, in PySCF, 3 runs (22 to 28 atoms): 326 to 1,017 s each on 16 vCPUs (AMD EPYC).", "a search of outer waters by a learned potential (OrbMol-v2, with a cheap continuum), 9 runs (61 to 78 atoms): 798 to 2,668 s each on 32 vCPUs (AMD EPYC, Intel Xeon).", "relaxation with outer waters by B3LYP-D4 in C-PCM water, in PySCF, 4 runs (61 to 64 atoms): 811 to 1,693 s each on 16 vCPUs (AMD EPYC, Intel Xeon).", "def2-TZVPD single points in PySCF, in three functionals in SMD water, 4 runs (61 to 64 atoms): 760 to 1,557 s each on 32 vCPUs (AMD EPYC, Intel Xeon).", "vibrations with outer waters by B3LYP-D4 in C-PCM water, in PySCF, 28 runs (64 to 75 atoms): 2,140 to 5,630 s each on 32 vCPUs (AMD EPYC, Intel Xeon).", "a search by a learned potential (OrbMol-v2, with a cheap continuum), with single points by B3LYP-D4 in C-PCM water in PySCF (32 atoms): 749 s on 16 vCPUs (AMD EPYC).", "relaxation of the likeliest forms by B3LYP-D4 in C-PCM water, in PySCF (32 atoms): 1,535 s on 16 vCPUs (AMD EPYC).", "def2-TZVPD single points in PySCF, in four functionals in SMD water, and in ωB97M-V also in C-PCM and a vacuum, 4 runs (32 atoms): 1,135 to 1,642 s each on 8 vCPUs (AMD EPYC).", "vibrations by B3LYP-D4 in C-PCM water, in PySCF, 6 runs (32 to 42 atoms): 958 to 3,001 s each on 32 vCPUs (AMD EPYC, Intel Xeon).", "relaxation with outer waters by B3LYP-D4 in C-PCM water, in PySCF, 5 runs (68 to 78 atoms): 1,056 to 4,652 s each on 32 vCPUs (AMD EPYC, Intel Xeon).", "def2-TZVPD single points in PySCF, in three functionals in SMD water, 5 runs (68 to 78 atoms): 1,332 to 2,025 s each on 60 vCPUs (Intel Xeon).", "a search by a learned potential (OrbMol-v2, with a cheap continuum), with single points and forces by B3LYP-D4 in C-PCM water in PySCF (54 atoms): 4,559 s on 16 vCPUs (AMD EPYC).", "relaxation of the likeliest forms by B3LYP-D4 in C-PCM water, in PySCF (48 atoms): 2,202 s on 32 vCPUs (AMD EPYC).", "def2-TZVPD single points in PySCF, in four functionals in SMD water, and in ωB97M-V also in C-PCM and a vacuum, 4 runs (33 to 42 atoms): 938 to 1,558 s each on 16 vCPUs (AMD EPYC, Intel Xeon)."]}